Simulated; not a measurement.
{"formula": "YZrGa", "space_group": "I4/mmm", "property": "magnetic moments under pressure", "method": {"name": "r²SCAN, from cells of slightly less and more volume with the shape and atoms relaxed, at 0 K", "program": "dft", "known_error": "In our tests of r²SCAN on three strongly magnetic metals, the net moment's fall with pressure was within 12% of the measured one in two of them, but three times too small in YFe₂, and in 29 crystals whose d ln m/d ln V was 1 or more, another meta-GGA found no magnetic order in half, and typically differed by a factor of two in the rest."}, "caution": "Some of these results are doubtful; see the notes after them.", "values": {"log_moment_slope_with_log_volume": null, "hydrostatic_bulk_modulus_GPa": null}, "structure": {"cell": {"a": 4.231, "c": 15.926}, "sites": [["Y", "4e", 0, 0, 0.1773], ["Zr", "4c", 0, 0.5, 0], ["Ga", "4e", 0, 0, 0.3721]], "relaxed_in": "r²SCAN", "starting_structure": "a calculated one from the Alexandria database"}, "ground_state": {"method": "r²SCAN", "program": "dft", "energy_above_hull_meV_per_atom": 17, "magnetic_order": "ferrimagnetic", "kind_of_order_is_decided_in_this_method": false}, "notes_on_the_results": {"notes": ["The moments end in another state, even with no strain, so the numbers that follow may be far off, and don't count as results. With 2% less and more volume (steps of 0.02 in ln V), and the shape and atoms relaxed, in the same magnetic order, the pressure changes by +1.61 and −1.48 GPa, which is a bulk modulus of 77.3 GPa. Each 1% of volume changes a by 0.35% and c by 0.31%. The integral of the spin density's size, which is 0.16 μB per atom, changes by −8.11% when squeezed and by +8.91% when stretched, but some spins turn over, so no slope is given.", "Its elastic constants didn't settle whether the structure is mechanically stable, and these results are for it with its symmetry kept.", "The remaining notes are on the crystal's structure and ground state.", "The magnetic order is undecided, since the lowest states are too close to rank with confidence. DFT often gives a metal weak moments that the real one lacks, so this one's may not be real."]}, "run_times": {"this_property": ["r²SCAN relaxation in a fixed cell, 7 runs (6 atoms, 800 k-points, spin-polarised): from 15 s (1 step) to 1.9 min (4 steps) on 16 vCPUs, summing to 3.7 min."]}}